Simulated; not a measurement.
{"formula": "Hf2Co", "space_group": "C2/m", "property": "magnetic ground state among collinear orders", "method": {"name": "r²SCAN", "program": "dft", "known_error": "On metals of V to Ni other than oxides and halides in our tests, it told rightly whether a magnet has a net moment or is an antiferromagnet in 82 of 96, made strong magnets' net moments 14% too large on average, and gave moments to 13 of 22 that have no magnetic order. Its competing phases and elements may have used any of our builds. Put on one zero, their energies agreed within 0.13 meV per atom in nine of ten, but about one magnetic run in fifty ended in another state."}, "notes": ["The values leave out spin–orbit coupling.", "r²SCAN puts the magnetic metals Cr, Fe and Co too low in energy beside many of their compounds, so one that has been made can seem unstable, most of all where that element is among its competing phases."], "values": {"magnetic_order": "none", "kind_of_order_is_decided_in_this_method": true, "net_moment_μB_per_formula_unit": 0.0}, "structure": {"cell": {"a": 11.076, "b": 3.29, "c": 7.285, "beta": 125.49}, "sites": [["Hf", "4i", 0.0934, 0, 0.3812], ["Hf", "4i", 0.3378, 0, 0.9284], ["Co", "4i", 0.365, 0, 0.3169]], "relaxed_in": "r²SCAN", "starting_structure": "a calculated one from the Alexandria database"}, "ground_state": {"method": "r²SCAN", "program": "dft", "energy_above_hull_meV_per_atom": 86}, "notes_on_the_results": {"notes": ["Another structure of this formula, one built by analogy in space group I4/mcm, lies 15 meV per atom below the crystal.", "No lower state came from starting with parallel or opposed spins."]}}